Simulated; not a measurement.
{"material": "amorphous Sn₀.₉Zr₀.₁O₂ on monolayer MoSe₂", "family": "amorphous insulators on monolayer channels", "design": {"channel": "MoSe2", "host": "Sn", "guest": "Zr", "share": 0.1, "nitrogen": 0}, "what": "one periodic stack of amorphous Sn₀.₉Zr₀.₁O₂ and monolayer MoSe₂, with two interfaces", "formula": "Mo12Sn39Zr4H8O90Se24", "method": "A stack is periodic, with one perfect trigonal prismatic sheet of 12 formula units between the two faces of a film of the insulator. The film was melted and quenched alone by the learned potential PET-MAD, with every mass set to 25 u, and four hydrogens on each face, which extra anions balance (two H₂O in an oxide). Restraints kept it within 21 Å, the anions apart, and each hydrogen on an anion near its face. That potential, with D3's dispersion, laid the sheet on the film and set the stack's height. Then r²SCAN+rVV10 relaxed its atoms for up to about eight steps at Γ, and r²SCAN at one other k-point lined up the sheet and the film's middle by the potentials at their atoms. The insulator's edges are medians over 6 cells of the glass alone, which PET-MAD quenched and r²SCAN relaxed. They are from PBE0 with 1/ε∞ of exact exchange, in one snapshot of PET-MAD's zero-point and 300 K vibrations. The sheet is cut from the 2H crystal, as r²SCAN+rVV10 relaxes that. Its edges are the free sheet's in HSE06, each moved as spin–orbit coupling moves r²SCAN's. The code is our DFT code, but for the crystal, the spin–orbit shifts and the glass's ε∞, which are VASP's.", "check_against_measurements": {"summary": "This method failed its check, against 20 barriers for holes by photoemission on MoS₂ and WS₂ of one or more layers. A change of insulator was 1.31 eV off (root mean square), where 0.5 was allowed and predicting no change gives 1.28. The values were 1.0 eV off, and the worst, one each of TiO₂ and ZnO, 2.5 eV. Three changes of channel on silica were 0.95 eV off, against 0.57. Six conduction edges by internal photoemission were from 0.4 eV too low to 1.4 eV too high. These figures are from before hydrogen was tethered to the anions in the melt. The channel's gap, which the barrier for electrons subtracts, is unchecked, as are the density, the permittivity and the bonds.", "properties": {}}, "caveats": ["The barriers rest on the dipoles of the film's faces, which the potential and the assumed amount of hydrogen set, and the standard errors leave that out. The potential feels no long-range field, and nothing keeps a film unpolarised. So a stack's barriers are for the film's middle, between faces whose own can differ by 2 eV. An insulator that is grown on a sheet may meet it quite differently, and its screening of the sheet's gap isn't included.", "A stack has a gap if r²SCAN gives it over 0.3 eV at its one k-point. The others are averaged in, and the mean is unsound if they are the majority.", "By our own rule, a cell is partly crystallised if its cations' strongest Bragg peak is over half a perfect crystal's. Glassy ones have 0.15 to 0.4 of it, and some lie between.", "The hybrid's gaps of these glasses can miss those of real films by about 2 eV either way. Silica's is 9.9 eV against a measured 8.9 (Afanas'ev and Stesmans, 2000).", "The quick quench leaves defects in some films, such as molecules of water, or silicon with under four anions."], "this_stack": {"electron_barrier_ev": -1.313, "hole_barrier_ev": 2.997, "r2scan_gap_at_one_k_point_ev": 0.848}, "mean_of_all_stacks": {"electron_barrier_ev": -1.547, "hole_barrier_ev": 3.233, "percent_with_a_gap": 62.5}, "partly_crystallised": false, "strongest_bragg_peak_of_the_cations": 0.223, "closest_pair_across_without_hydrogen": {"atoms": "Se–O", "angstrom": 2.87}, "hydrogens_on_no_anion": 0, "quench_ps": 15.6, "structure_from_learned_potential": {"lattice_angstrom": [[11.46, 0.0, 0.0], [-5.73, 9.924, 0.0], [0.0, 0.0, 25.734]], "sites_fractional": [["Mo", 0.1599, 0.6348, 0.0657], ["Se", 0.8264, 0.3019, 0.0009], ["Se", 0.828, 0.3012, 0.1288], ["Mo", 0.3244, 0.9667, 0.0646], ["Se", 0.9934, 0.6352, 0.0016], ["Se", 0.9934, 0.6337, 0.1307], ["Mo", 0.1593, 0.1339, 0.0656], ["Se", 0.8294, 0.8013, 0.0034], ["Se", 0.8268, 0.8018, 0.1307], ["Mo", 0.3259, 0.4683, 0.0659], ["Se", 0.9917, 0.1326, 0.0011], ["Se", 0.9938, 0.1356, 0.1296], ["Mo", 0.4925, 0.8019, 0.0654], ["Se", 0.1607, 0.4693, 0.001], ["Se", 0.159, 0.4678, 0.1299], ["Mo", 0.4928, 0.3005, 0.0661], ["Se", 0.1578, 0.9673, 0.0008], ["Se", 0.1614, 0.9692, 0.1303], ["Mo", 0.6598, 0.6344, 0.0663], ["Se", 0.3273, 0.3014, 0.002], ["Se", 0.3257, 0.301, 0.1302], ["Mo", 0.826, 0.9681, 0.0661], ["Se", 0.4934, 0.6347, 0.0017], ["Se", 0.4924, 0.6355, 0.1301], ["Mo", 0.6591, 0.1347, 0.0654], ["Se", 0.326, 0.8003, 0.0007], ["Se", 0.3259, 0.8021, 0.1298], ["Mo", 0.8268, 0.4683, 0.0658], ["Se", 0.4928, 0.135, 0.0007], ["Se", 0.4894, 0.131, 0.1285], ["Mo", 0.9951, 0.8014, 0.0667], ["Se", 0.6586, 0.4672, 0.0023], ["Se", 0.6597, 0.4675, 0.1304], ["Mo", 0.9943, 0.3016, 0.0648], ["Se", 0.6599, 0.9688, 0.0015], ["Se", 0.6586, 0.969, 0.13], ["O", 0.3808, 0.3065, 0.8421], ["Sn", 0.8684, 0.9842, 0.3839], ["O", 0.2657, 0.9501, 0.6287], ["O", 0.8922, 0.0498, 0.457], ["O", 0.8574, 0.1323, 0.2501], ["Sn", 0.9558, 0.2677, 0.3234], ["Sn", 0.3815, 0.1659, 0.7964], ["O", 0.0256, 0.6502, 0.6558], ["O", 0.3147, 0.3685, 0.3654], ["O", 0.6399, 0.4844, 0.5491], ["O", 0.4897, 0.9043, 0.3658], ["Sn", 0.0753, 0.4608, 0.7966], ["O", 0.9529, 0.8299, 0.4784], ["O", 0.8324, 0.9351, 0.5436], ["O", 0.6419, 0.0509, 0.7667], ["Sn", 0.189, 0.4401, 0.5612], ["O", 0.0451, 0.2762, 0.7932], ["O", 0.6053, 0.9691, 0.5516], ["Sn", 0.1983, 0.8326, 0.8216], ["O", 0.6513, 0.2468, 0.2168], ["O", 0.3479, 0.0112, 0.841], ["O", 0.8368, 0.9802, 0.7437], ["O", 0.1067, 0.6874, 0.4391], ["Sn", 0.9404, 0.6572, 0.7235], ["O", 0.1162, 0.3212, 0.2767], ["O", 0.8262, 0.2775, 0.7295], ["O", 0.4311, 0.5463, 0.4406], ["O", 0.1524, 0.8137, 0.3562], ["Sn", 0.9715, 0.7422, 0.4128], ["O", 0.5247, 0.6489, 0.3329], ["O", 0.2014, 0.0598, 0.4911], ["Sn", 0.2041, 0.287, 0.8286], ["Sn", 0.472, 0.9269, 0.7275], ["Sn", 0.2315, 0.9742, 0.5543], ["Zr", 0.0278, 0.0731, 0.5099], ["O", 0.6197, 0.4398, 0.3844], ["O", 0.5933, 0.2917, 0.7835], ["Sn", 0.7273, 0.2334, 0.8003], ["O", 0.6543, 0.7016, 0.5091], ["O", 0.158, 0.0962, 0.802], ["O", 0.596, 0.5729, 0.7176], ["O", 0.3819, 0.0432, 0.7298], ["O", 0.1176, 0.6254, 0.8404], ["Sn", 0.9236, 0.5912, 0.8539], ["Sn", 0.3227, 0.1908, 0.4362], ["O", 0.5908, 0.6619, 0.8189], ["O", 0.1845, 0.5095, 0.4917], ["O", 0.2739, 0.2304, 0.6217], ["O", 0.3711, 0.034, 0.2619], ["O", 0.3453, 0.7271, 0.5692], ["Sn", 0.6566, 0.3659, 0.452], ["O", 0.871, 0.7073, 0.5911], ["O", 0.7796, 0.5884, 0.8988], ["Sn", 0.7593, 0.4113, 0.3391], ["O", 0.4715, 0.787, 0.4716], ["O", 0.4729, 0.3454, 0.476], ["Sn", 0.5198, 0.8442, 0.6125], ["O", 0.12, 0.064, 0.6938], ["Sn", 0.4925, 0.7412, 0.3936], ["O", 0.2743, 0.5053, 0.8086], ["O", 0.069, 0.2386, 0.5606], ["O", 0.0433, 0.7905, 0.8695], ["Sn", 0.4938, 0.5155, 0.5096], ["O", 0.9385, 0.863, 0.3666], ["O", 0.3348, 0.7957, 0.7818], ["O", 0.999, 0.2725, 0.6698], ["O", 0.0672, 0.4144, 0.3801], ["Sn", 0.5989, 0.4049, 0.7196], ["O", 0.2698, 0.1175, 0.3643], ["Sn", 0.5069, 0.4712, 0.3317], ["O", 0.6144, 0.0014, 0.6664], ["O", 0.3448, 0.9323, 0.4983], ["O", 0.0909, 0.8336, 0.7574], ["Sn", 0.6253, 0.319, 0.5855], ["Sn", 0.6999, 0.7558, 0.7474], ["O", 0.3745, 0.4821, 0.5679], ["O", 0.0312, 0.1544, 0.3578], ["O", 0.1244, 0.0443, 0.2733], ["Sn", 0.1963, 0.2205, 0.3101], ["Sn", 0.2002, 0.7288, 0.6196], ["Sn", 0.0801, 0.1637, 0.6349], ["O", 0.8314, 0.5923, 0.7889], ["O", 0.493, 0.1555, 0.4358], ["O", 0.1892, 0.2589, 0.4584], ["Sn", 0.1206, 0.617, 0.3622], ["O", 0.5335, 0.2811, 0.6551], ["Sn", 0.2287, 0.4341, 0.4226], ["O", 0.8813, 0.0322, 0.6433], ["Sn", 0.5369, 0.0766, 0.5068], ["O", 0.0398, 0.5373, 0.7348], ["Zr", 0.9375, 0.4218, 0.6644], ["O", 0.5377, 0.7836, 0.7444], ["O", 0.6908, 0.8374, 0.4151], ["Sn", 0.6187, 0.0943, 0.3841], ["O", 0.6846, 0.2781, 0.515], ["O", 0.7866, 0.096, 0.3535], ["O", 0.3688, 0.7936, 0.6668], ["O", 0.1416, 0.2957, 0.8995], ["O", 0.4742, 0.8008, 0.8756], ["O", 0.8714, 0.7923, 0.7013], ["O", 0.4523, 0.1399, 0.5618], ["O", 0.8514, 0.8319, 0.8056], ["Zr", 0.2721, 0.731, 0.4879], ["Zr", 0.8346, 0.8483, 0.6159], ["Sn", 0.6839, 0.8999, 0.4909], ["O", 0.388, 0.2756, 0.7319], ["O", 0.1759, 0.6204, 0.2898], ["Sn", 0.0085, 0.963, 0.7558], ["O", 0.5953, 0.206, 0.3288], ["Sn", 0.2178, 0.9657, 0.3103], ["O", 0.7948, 0.3355, 0.6125], ["O", 0.6693, 0.1465, 0.8694], ["O", 0.6573, 0.0522, 0.4572], ["Sn", 0.8139, 0.6701, 0.5203], ["O", 0.3895, 0.3118, 0.2783], ["O", 0.1435, 0.7653, 0.5491], ["Sn", 0.4297, 0.6927, 0.8098], ["Sn", 0.7493, 0.7256, 0.8668], ["O", 0.9244, 0.5876, 0.3606], ["Sn", 0.8044, 0.1046, 0.7001], ["O", 0.7578, 0.3057, 0.4047], ["O", 0.2864, 0.6384, 0.4021], ["O", 0.8102, 0.5624, 0.4599], ["O", 0.8902, 0.3985, 0.8357], ["O", 0.7904, 0.4824, 0.6927], ["O", 0.8715, 0.3666, 0.2938], ["O", 0.6431, 0.4409, 0.2852], ["O", 0.6398, 0.7723, 0.6258], ["O", 0.7066, 0.8319, 0.9142], ["Sn", 0.5085, 0.2277, 0.2659], ["Sn", 0.3269, 0.132, 0.6718], ["O", 0.0618, 0.9961, 0.5798], ["O", 0.1169, 0.513, 0.6132], ["H", 0.7348, 0.3108, 0.2342], ["H", 0.9305, 0.1832, 0.2258], ["H", 0.7836, 0.1462, 0.24], ["H", 0.1719, 0.5362, 0.2809], ["H", 0.4865, 0.8893, 0.868], ["H", 0.6256, 0.8305, 0.8998], ["H", 0.7291, 0.2072, 0.8955], ["H", 0.2126, 0.3096, 0.9232]]}, "structure_after_r2scan": {"lattice_angstrom": [[11.46, 0.0, 0.0], [-5.73, 9.924, 0.0], [0.0, 0.0, 25.734]], "sites_fractional": [["Mo", 0.1426, 0.6073, 0.0641], ["Se", 0.8094, 0.2737, 0.9994], ["Se", 0.812, 0.2747, 0.1273], ["Mo", 0.3081, 0.94, 0.0637], ["Se", 0.9763, 0.6071, 0.9991], ["Se", 0.9759, 0.6068, 0.1288], ["Mo", 0.1419, 0.1063, 0.0644], ["Se", 0.8105, 0.7747, 0.0011], ["Se", 0.8095, 0.7734, 0.129], ["Mo", 0.3096, 0.4415, 0.0642], ["Se", 0.9747, 0.1052, 0.9995], ["Se", 0.9766, 0.1081, 0.1288], ["Mo", 0.4757, 0.7742, 0.0644], ["Se", 0.1437, 0.4424, 0.9994], ["Se", 0.1429, 0.4409, 0.1287], ["Mo", 0.4762, 0.2734, 0.0643], ["Se", 0.1421, 0.9406, 0.9991], ["Se", 0.1429, 0.9402, 0.129], ["Mo", 0.6423, 0.6065, 0.0642], ["Se", 0.3095, 0.2735, 0.0003], ["Se", 0.3091, 0.2739, 0.1288], ["Mo", 0.8086, 0.941, 0.0648], ["Se", 0.4766, 0.6083, 0.9993], ["Se", 0.476, 0.6073, 0.1289], ["Mo", 0.6418, 0.1075, 0.0645], ["Se", 0.3093, 0.7737, 0.9993], ["Se", 0.3086, 0.774, 0.1288], ["Mo", 0.8092, 0.4411, 0.0638], ["Se", 0.4758, 0.107, 0.9992], ["Se", 0.4731, 0.105, 0.1282], ["Mo", 0.9771, 0.7738, 0.0642], ["Se", 0.6415, 0.4396, 0.9995], ["Se", 0.6426, 0.4407, 0.1286], ["Mo", 0.978, 0.2743, 0.0634], ["Se", 0.6422, 0.9417, 0.0008], ["Se", 0.6416, 0.9411, 0.1295], ["O", 0.3876, 0.3151, 0.8409], ["Sn", 0.87, 0.9911, 0.3842], ["O", 0.2719, 0.9574, 0.6288], ["O", 0.894, 0.0547, 0.4576], ["O", 0.8558, 0.1383, 0.251], ["Sn", 0.9586, 0.2729, 0.3223], ["Sn", 0.387, 0.1727, 0.7963], ["O", 0.0303, 0.6559, 0.6556], ["O", 0.3186, 0.3743, 0.3663], ["O", 0.6428, 0.4925, 0.5504], ["O", 0.4928, 0.9112, 0.367], ["Sn", 0.0842, 0.4715, 0.7973], ["O", 0.9596, 0.839, 0.4794], ["O", 0.8358, 0.9391, 0.5441], ["O", 0.6486, 0.0586, 0.7662], ["Sn", 0.1896, 0.4428, 0.5616], ["O", 0.0575, 0.289, 0.7895], ["O", 0.6086, 0.9773, 0.5521], ["Sn", 0.2017, 0.8393, 0.8224], ["O", 0.6463, 0.2443, 0.2159], ["O", 0.3522, 0.0181, 0.8409], ["O", 0.8436, 0.9879, 0.745], ["O", 0.1069, 0.6905, 0.4409], ["Sn", 0.9467, 0.6635, 0.7237], ["O", 0.1216, 0.3282, 0.2777], ["O", 0.8324, 0.284, 0.7295], ["O", 0.4324, 0.5518, 0.4418], ["O", 0.1536, 0.8199, 0.3591], ["Sn", 0.9739, 0.7478, 0.4138], ["O", 0.5258, 0.6529, 0.334], ["O", 0.2067, 0.0677, 0.4919], ["Sn", 0.2105, 0.2947, 0.828], ["Sn", 0.4769, 0.9318, 0.7287], ["Sn", 0.2348, 0.9795, 0.5546], ["Zr", 0.0307, 0.0772, 0.5102], ["O", 0.6226, 0.4474, 0.3847], ["O", 0.5991, 0.2967, 0.7834], ["Sn", 0.7346, 0.2408, 0.8007], ["O", 0.6558, 0.7083, 0.5087], ["O", 0.1647, 0.104, 0.8006], ["O", 0.6022, 0.5788, 0.7204], ["O", 0.3885, 0.0498, 0.7294], ["O", 0.1222, 0.6338, 0.8413], ["Sn", 0.9266, 0.5966, 0.8552], ["Sn", 0.3267, 0.1987, 0.4368], ["O", 0.6026, 0.6768, 0.8233], ["O", 0.1875, 0.5149, 0.4926], ["O", 0.2789, 0.2377, 0.6222], ["O", 0.3732, 0.036, 0.2655], ["O", 0.3509, 0.7362, 0.5697], ["Sn", 0.6608, 0.3744, 0.4519], ["O", 0.8754, 0.7143, 0.5912], ["O", 0.781, 0.5962, 0.898], ["Sn", 0.7613, 0.4171, 0.3386], ["O", 0.4749, 0.794, 0.4722], ["O", 0.4768, 0.3529, 0.4764], ["Sn", 0.524, 0.8521, 0.6129], ["O", 0.1248, 0.0679, 0.6932], ["Sn", 0.4945, 0.7473, 0.3942], ["O", 0.283, 0.5168, 0.8113], ["O", 0.0717, 0.2424, 0.561], ["O", 0.045, 0.7977, 0.869], ["Sn", 0.4966, 0.5218, 0.5105], ["O", 0.9385, 0.8679, 0.3686], ["O", 0.3411, 0.8034, 0.7833], ["O", 0.0047, 0.2789, 0.6696], ["O", 0.07, 0.4196, 0.3806], ["Sn", 0.6052, 0.4111, 0.7202], ["O", 0.2704, 0.1216, 0.366], ["Sn", 0.5098, 0.4763, 0.3314], ["O", 0.6191, 0.007, 0.6669], ["O", 0.3488, 0.9385, 0.4994], ["O", 0.098, 0.8405, 0.7569], ["Sn", 0.6314, 0.3272, 0.5857], ["Sn", 0.7057, 0.7605, 0.7508], ["O", 0.3757, 0.4877, 0.5682], ["O", 0.0332, 0.1595, 0.3581], ["O", 0.1262, 0.0485, 0.275], ["Sn", 0.1993, 0.2259, 0.3109], ["Sn", 0.2058, 0.7362, 0.6203], ["Sn", 0.0844, 0.1686, 0.6354], ["O", 0.8396, 0.595, 0.7886], ["O", 0.4953, 0.1619, 0.4361], ["O", 0.1914, 0.264, 0.4586], ["Sn", 0.1203, 0.6208, 0.364], ["O", 0.5393, 0.2894, 0.655], ["Sn", 0.2312, 0.4398, 0.4231], ["O", 0.8849, 0.0378, 0.6437], ["Sn", 0.5404, 0.0847, 0.507], ["O", 0.0471, 0.5446, 0.7347], ["Zr", 0.9433, 0.4277, 0.6648], ["O", 0.5437, 0.789, 0.746], ["O", 0.6927, 0.8445, 0.4153], ["Sn", 0.6212, 0.1016, 0.3843], ["O", 0.6887, 0.287, 0.5148], ["O", 0.7891, 0.1034, 0.3543], ["O", 0.3732, 0.7997, 0.6676], ["O", 0.1354, 0.2902, 0.8969], ["O", 0.4867, 0.815, 0.8774], ["O", 0.8749, 0.7975, 0.7012], ["O", 0.458, 0.1479, 0.5626], ["O", 0.862, 0.835, 0.8052], ["Zr", 0.2758, 0.7365, 0.4886], ["Zr", 0.8366, 0.8518, 0.6184], ["Sn", 0.6879, 0.9083, 0.4913], ["O", 0.394, 0.2825, 0.7318], ["O", 0.1824, 0.635, 0.2923], ["Sn", 0.0141, 0.9687, 0.7558], ["O", 0.5983, 0.213, 0.3288], ["Sn", 0.2183, 0.9696, 0.3122], ["O", 0.8, 0.3412, 0.6126], ["O", 0.6739, 0.152, 0.8688], ["O", 0.6605, 0.0598, 0.4575], ["Sn", 0.8165, 0.6808, 0.5207], ["O", 0.392, 0.3161, 0.2794], ["O", 0.1474, 0.7713, 0.5499], ["Sn", 0.4392, 0.704, 0.8132], ["Sn", 0.7656, 0.7472, 0.8708], ["O", 0.9253, 0.5932, 0.3617], ["Sn", 0.8088, 0.1098, 0.701], ["O", 0.7605, 0.3131, 0.4048], ["O", 0.2886, 0.6456, 0.4034], ["O", 0.8117, 0.5718, 0.4605], ["O", 0.8977, 0.405, 0.8356], ["O", 0.7954, 0.4886, 0.6927], ["O", 0.8798, 0.3783, 0.2954], ["O", 0.6465, 0.4484, 0.2851], ["O", 0.6413, 0.7766, 0.6254], ["O", 0.7488, 0.885, 0.9078], ["Sn", 0.5086, 0.2302, 0.2655], ["Sn", 0.333, 0.1393, 0.6721], ["O", 0.0669, 0.0025, 0.5803], ["O", 0.1226, 0.5203, 0.6134], ["H", 0.7298, 0.3246, 0.2258], ["H", 0.9205, 0.1679, 0.2228], ["H", 0.7808, 0.1488, 0.2393], ["H", 0.177, 0.5524, 0.2801], ["H", 0.4911, 0.9007, 0.8709], ["H", 0.6628, 0.877, 0.8965], ["H", 0.7348, 0.2072, 0.896], ["H", 0.1985, 0.2941, 0.9228]]}, "definitions": "The barrier for holes is the channel's valence edge less the insulator's, and that for electrons is the insulator's conduction edge less the channel's. By our own rule, the glass's valence edge passes over one filled level for every 20 anions, which in oxides usually puts it 0.2 to 0.7 eV under the highest, and with nitrogen can put it further. Its conduction edge passes over up to as many empty levels that are spread over fewer than ten atoms.", "run_times": ["r²SCAN and HSE06 on the channel in our DFT code, 2 runs (3 to 12 atoms): 10 to 58 s each on 16 vCPUs (AMD EPYC).", "melt, quench and vibrations of the glass with PET-MAD, 6 runs (111 atoms): 1,731 to 2,697 s each on 4 vCPUs (AMD EPYC).", "r²SCAN relaxation of the glass in our DFT code, 6 runs (111 atoms): 116 to 517 s each on 16 vCPUs (AMD EPYC, Intel Xeon).", "levels of the glass in our DFT code, once with HSE06 and twice with dielectric-dependent PBE0, 6 runs (111 atoms): 345 to 764 s each on 16 vCPUs (AMD EPYC, Intel Xeon).", "melt and quench of the film with PET-MAD, 16 runs (141 atoms): 1,997 to 3,163 s each on 4 vCPUs (AMD EPYC).", "relaxation of the sheet on the film with PET-MAD and D3, 16 runs (177 atoms): 268 to 805 s each on 4 vCPUs (AMD EPYC, Intel Xeon).", "r²SCAN+rVV10 relaxation of the stack in our DFT code, 16 runs (177 atoms): 80 to 367 s each on 16 vCPUs (AMD EPYC, Intel Xeon)."]}